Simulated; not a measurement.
{"formula": "CmPdCuSi2", "space_group": "I-4m2", "property": "electric field gradients and quadrupole couplings", "method": {"name": "r²SCAN", "program": "our DFT code", "known_error": "In our tests on 74 crystals, none a known magnet or with a U, 83 quadrupole couplings lay typically 10% from the measured ones, but small ones can be far off, and in four salts with nearly degenerate d orbitals Fe's Mössbauer splittings were mostly 1.6 to 3 times too large."}, "notes": ["The gradients are for atoms at rest. Vzz is the tensor's principal value of largest size. A coupling is the size of eQVzz/h, for the isotope's tabulated quadrupole moment Q (Stone, IAEA, INDC(NDS)-0833, 2021).", "Spin–orbit coupling is left out, which can move the gradients at and beside Cm. In our tests it moved some heavy elements' by next to nothing, and Bi's in Bi₂Se₃ by over half.", "The gradient at Pd is what is left of large parts that cancel. In our repeats of gradients over 0.3 × 10²¹ V/m² that passed our other checks, our DFT code's and VASP's sizes differed by over a quarter at 3 of 36 sites of Pd and 12 of 55 of Pt.", "The gradients are those of the magnetic state, whose order, uneven filling of the orbitals or slight distortion can give a site a gradient or an asymmetry that the structure's symmetry forbids. Where it makes a site's atoms differ, the largest is given. An NQR line leaves out the hyperfine field of that order, which would split it.", "The remaining notes are on the crystal's structure and ground state.", "Nearly all the compounds of Cm from which the hull is built are copies of like elements' compounds, so a missing competing phase is likelier than usual.", "r²SCAN can choose the wrong magnetic order in a metal."], "caution": "Some of these results are doubtful; see the notes after them.", "values": {"sites": {"Cm": {"Vzz_1e21_V_per_m2": null}, "Pd": {"Vzz_1e21_V_per_m2": -1.63, "asymmetry": 0.07, "isotope": "105Pd", "quadrupole_coupling_size_MHz": 26.0, "highest_NQR_line_MHz": 7.8}, "Cu": {"Vzz_1e21_V_per_m2": -0.15, "asymmetry": 0.26, "Vzz_axis": "at 49° to its shortest bond (to Si)", "isotope": "63Cu", "quadrupole_coupling_size_MHz": 0.797, "highest_NQR_line_MHz": 0.403}, "Si": {"Vzz_1e21_V_per_m2": 0.99, "asymmetry": 0.41}}}, "structure": {"cell": {"a": 4.076, "c": 10.038}, "sites": [["Cm", "2a", 0, 0, 0], ["Pd", "2c", 0, 0.5, 0.25], ["Cu", "2d", 0, 0.5, 0.75], ["Si", "4e", 0, 0, 0.3828]], "relaxed_in": "r²SCAN", "starting_structure": "a calculated one, made by putting other elements into a structure from the Materials Project or the Crystallography Open Database, with its cell estimated from like compounds, by learned potentials and a fit to DFT's volumes"}, "ground_state": {"method": "r²SCAN", "program": "our DFT code", "energy_above_hull_meV_per_atom": 0, "magnetic_order": "antiferromagnetic"}, "notes_on_the_results": {"notes": ["In 10²¹ V/m², Vzz comes out as +4.57 (asymmetry 0.02) at Cm. That isn't given as a value, since the f shell may be partly filled, and this calculation can't be relied on for which of its orbitals are filled.", "At Cu, a coarser mesh of k-points changes the gradient by 8%.", "By Löwdin's projections, Cu's d orbitals hold 9.69 electrons, and dxy + dx²−y² − (dxz + dyz)/2 − dz² is +0.02, with z along the axis of Vzz. These counts move charge from anions to cations, so they compare only between sites with like neighbours, and to about 0.03 electron. A positive imbalance makes Vzz more positive, but uneven p orbitals, which aren't counted, often outweigh it.", "At Pd and Si, a coarser mesh of k-points may change the gradient by up to a quarter, or by 0.04 × 10²¹ V/m² where it is small."]}, "run_times": {"this_property": ["Our DFT code, r²SCAN single point with electric field gradients, 2 runs (10 atoms, spin-polarised): 84 s (1,152 k-points) and 7.7 min (2,800 k-points) on 16 vCPUs (Intel Xeon).", "Our DFT code, r²SCAN single point (10 atoms, 576 k-points, spin-polarised): 28 s on 16 vCPUs (AMD EPYC).", "Together these used 2.5 vCPU-hours."]}}